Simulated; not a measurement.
{"formula": "K4BaU3O12", "space_group": "Im-3m", "property": "dielectric response", "method": {"name": "r²SCAN perturbation theory, at 0 K", "program": "dft", "known_error": "In our tests against measurements, in r²SCAN, electronic permittivities under 5, in transition metals' compounds, were typically 10% off (4 crystals), but no tested crystal had Pa or a heavier actinide."}, "notes": ["The indices and the reflectance, at normal incidence, hold well below the gap and above the vibrations, and the polarisability is by Clausius and Mossotti's relation.", "Tensors have x along a and y in the plane of a and b, and a Born tensor is that of the atom at its site's listed position, with a row for each direction of the field. An element's sites are numbered in the structure's order.", "The listed frequencies are harmonic, at Γ and transverse, with each degenerate set given once, and a negative one is imaginary. Stability away from Γ wasn't calculated.", "The values leave out spin–orbit coupling.", "The remaining notes are on the crystal's structure and ground state.", "A real form can lie above another if it is made at high pressure or temperature. DFT can also misrank two forms, as r²SCAN puts rutile above anatase, and hcp Co above bcc.", "Where empty 5f levels set the gap, that in r²SCAN can be far narrower than a hybrid functional's, and we haven't tested it against measurement.", "With spin–orbit coupling a gap in r²SCAN is usually too narrow, so it needn't be nearer the real one than the gap without."], "caution": "Some of these results are doubtful; see the notes after them.", "values": {"static_permittivity": null, "electronic_permittivity": 4.07, "ionic_permittivity": null, "refractive_index": 2.02, "principal_refractive_indices": [2.017, 2.017, 2.017], "birefringence": 0.0, "reflectance_below_the_gap": 0.114, "electronic_polarisability_Å3_per_formula_unit": 41.5, "static_permittivity_tensor": null, "electronic_permittivity_tensor": [[4.07, 0, 0], [0, 4.07, 0], [0, 0, 4.07]], "born_charges_e": [{"site": "K", "mean": 1.2, "tensor": [[1.2, -0.14, -0.14], [-0.14, 1.2, -0.14], [-0.14, -0.14, 1.2]]}, {"site": "Ba", "mean": 3.34}, {"site": "U", "mean": 6.57, "tensor": [[5.86, 0, 0], [0, 6.93, 0], [0, 0, 6.93]]}, {"site": "O1", "mean": -2.62, "tensor": [[-6.01, 0, 0], [0, -0.92, 0], [0, 0, -0.92]]}, {"site": "O2", "mean": -2.02, "tensor": [[-4.09, 0, 0], [0, -0.99, 0], [0, 0, -0.99]]}], "infrared_active_frequencies_cm-1": [58, 84, 100, 167, 212, 267, 382, 700], "permittivity_that_each_adds": null, "other_optical_frequencies_cm-1": [-75, 81, 84, 89, 132, 136, 177, 200, 245, 283, 324, 489, 776, 787], "highest_polar_longitudinal_frequency_cm-1": 787}, "structure": {"cell": {"a": 8.825}, "sites": [["K", "8c", 0.25, 0.25, 0.25], ["Ba", "2a", 0, 0, 0], ["U", "6b", 0, 0.5, 0.5], ["O", "12d", 0.25, 0, 0.5], ["O", "12e", 0.2841, 0, 0]], "relaxed_in": "r²SCAN", "starting_structure": "a calculated one from the Materials Project"}, "ground_state": {"method": "r²SCAN", "program": "dft", "energy_above_hull_meV_per_atom": 35, "magnetic_order": "none"}, "notes_on_the_results": {"notes": ["The static permittivity is too unsure to count as a result. A vibration at Γ is imaginary, at 75i cm⁻¹, so in r²SCAN the crystal would distort, unless zero-point motion or heat holds it. The ions' response holds only at a minimum. Moving the atoms along the vibration at 75i cm⁻¹ would lower the space group to I4/m, R-3 or C2/m, or further, depending on how its components are combined. As calculated, the static permittivity would be 19.8.", "The lowest optical vibration's kinetic energy is 100% O, and the highest one's 100% O.", "By site, the lowest vibration's kinetic energy is 55% O2 and 45% O1.", "The structure's symmetry forbids piezoelectricity.", "The remaining notes are on the crystal's structure and ground state.", "Another structure of this formula, one from the Materials Project in space group R-3m, lies 27 meV per atom below the crystal."]}, "run_times": {"this_property": ["r²SCAN DFPT Γ-point phonons, permittivity and Born charges with their ground state (20 atoms, 4×4×4 k-mesh, 4×4×4 k-mesh for the field's response in a reduced basis): 9.5 min on 16 vCPUs (Intel Xeon)."]}}